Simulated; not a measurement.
{"formula": "HfZr3Mn8", "space_group": "R3m", "property": "magnetic ground state among collinear orders", "method": {"name": "r²SCAN", "program": "dft", "known_error": "On metals of V to Ni other than oxides and halides in our tests, it told rightly whether a magnet has a net moment or is an antiferromagnet in 82 of 96, made strong magnets' net moments 14% too large on average, and gave moments to 13 of 22 that have no magnetic order. Its competing phases and elements may have used any of our builds. Put on one zero, their energies agreed within 0.13 meV per atom in nine of ten, but about one magnetic run in fifty ended in another state."}, "notes": ["The moments are spins alone, and a site's is that within a sphere whose radius is about 0.4 of its atom's shortest bond.", "A label such as Zr1 counts that element's sites, in the structure's order.", "The values with spin–orbit coupling rest on a further run, with no atom moved and the spins started along c. All the others leave it out.", "The polarisation is averaged over about 0.1 eV.", "Moments that are too large can reverse the polarisation's sign, as they do in iron.", "In our tests r²SCAN made most magnetic metals' net moments too large, a few by over half. A weak moment can be several times too large, and even a large one may not be real.", "r²SCAN's large moments on Mn made several metals' volumes over 5% too large in our tests."], "caution": "Some of these results are doubtful; see the notes after them.", "structure": {"cell": {"a": 5.174, "c": 25.456}, "sites": [["Hf", "3a", 0, 0, 0], ["Zr", "3a", 0, 0, 0.1234], ["Zr", "3a", 0, 0, 0.4996], ["Zr", "3a", 0, 0, 0.624], ["Mn", "3a", 0, 0, 0.3123], ["Mn", "3a", 0, 0, 0.8109], ["Mn", "9b", 0.1663, 0.8337, 0.8954], ["Mn", "9b", 0.1667, 0.8333, 0.3944]], "relaxed_in": "r²SCAN", "starting_structure": "a calculated one from the Alexandria database"}, "values": {"magnetic_order": "ferrimagnetic", "kind_of_order_is_decided_in_this_method": false, "net_moment_μB_per_formula_unit": 4.69, "magnetisation_T": 0.28, "site_moments_μB": {"Hf": -0.17, "Zr1": -0.23, "Zr2": -0.51, "Zr3": -0.46, "Mn1": 3.21, "Mn2": 3.28, "Mn3": [3.22, -3.16], "Mn4": [3.29, -3.1]}, "spin_polarisation_at_fermi_level_percent": 10, "with_spin_orbit": {"sizes_of_spin_moments_μB": {"Hf": 0.16, "Zr": {"from": 0.22, "to": 0.51}, "Mn": {"from": 3.08, "to": 3.29}}, "net_spin_moment_μB_per_formula_unit": 4.74}, "without_it_on_the_same_k_points": {"sizes_of_spin_moments_μB": {"Hf": 0.16, "Zr": {"from": 0.22, "to": 0.51}, "Mn": {"from": 3.09, "to": 3.29}}, "net_spin_moment_μB_per_formula_unit": 4.74}, "list_of_orders": [{"order": "spins opposed in 2/3 of the Mn1–Mn4 pairs at 2.57 Å, 2/3 of the Mn1–Mn3 pairs at 2.60 Å and 2/3 of the Mn1–Mn4 pairs at 4.47 Å", "energy_meV_per_magnetic_atom": -73}, {"order": "the ground state's order (spins opposed in 2/3 of the Mn1–Mn4 pairs at 2.57 Å, 1/3 of the Mn1–Mn3 pairs at 2.60 Å and 2/3 of the Mn1–Mn4 pairs at 4.47 Å)", "energy_meV_per_magnetic_atom": -70}, {"order": "spins opposed in all of the Mn1–Mn4 pairs at 2.57 Å, all of the Mn1–Mn3 pairs at 2.60 Å and all of the Mn1–Mn4 pairs at 4.47 Å", "energy_meV_per_magnetic_atom": -55}, {"order": "parallel spins on Mn1, Mn2, Mn3 and Mn4 with Hf, Zr1, Zr2 and Zr3 opposed", "energy_meV_per_magnetic_atom": 0}]}, "ground_state": {"method": "r²SCAN", "program": "dft", "energy_above_hull_meV_per_atom": 35}, "notes_on_the_results": {"notes": ["By their coarse meshes of k-points, the list's energies can be several meV off.", "The magnetic order is undecided, since the lowest states are too close to rank with confidence. One of them has a net moment of 0.7 μB per formula unit, and the values are for another. Spins are opposed in 2/3 of the Mn1–Mn4 pairs at 2.57 Å and in 2/3 of the Mn3–Mn3 pairs at 2.59 Å.", "This is the lowest state found from 67 collinear starts. The list's distances and energies, per Mn, are from rougher runs with fewer k-points, on one structure close to the final one. With the two compared states relaxed and with the full k-points, this state lies 75 meV per Mn below the state whose large Mn spins are parallel. The order that is lowest in the list has no final run to set against this one, so the pattern of the opposed spins is in doubt. The list leaves out further states, from −53 up.", "In its magnetic order, a distortion strains the crystal by up to 1.7% and shifts atoms by up to 0.10 Å, which is averaged out in the structure that is given."]}}